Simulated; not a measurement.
{"formula": "CeCr2Al20", "space_group": "Fd-3m", "property": "surface energy and work function", "of": {"face": "(1 0 0)", "terminations": ["Ce (out of CeAl4), with 4 Al at 0.96 Å beneath it as cut", "2 Al, with 4 Al (out of CeAl4) at 0.70 Å and 2 Al at 1.40 Å beneath it as cut"]}, "method": {"name": "r²SCAN on a slab", "program": "dft"}, "notes": ["The cut isn't flat, but goes round some atoms.", "The slab's two sides differ, so its energy and stress are their means, and any pair of numbers is in the order of the terminations.", "The slab is bare and stoichiometric. A learned potential (PET-OMat) chose its cut and starting positions, from which r²SCAN relaxed it, with its middle held.", "The remaining notes are on the crystal's structure and ground state.", "r²SCAN leaves the 4f electron of trivalent Ce at the Fermi level, which can make an insulator a metal. A partly filled 4f shell has several states in r²SCAN, and a calculation can end in one that is up to 0.1 eV per atom above the lowest.", "r²SCAN can give a metal moments that are too large, or that the real one lacks, and can choose the wrong order."], "caution": "Some of these results are doubtful; see the notes after them.", "values": {"mean_surface_energy_J_per_m2": null, "work_function_eV": null}, "structure": {"origin_choice": 2, "cell": {"a": 14.375}, "sites": [["Ce", "8a", 0.125, 0.125, 0.125], ["Cr", "16d", 0.5, 0.5, 0.5], ["Al", "16c", 0, 0, 0], ["Al", "48f", 0.4894, 0.125, 0.125], ["Al", "96g", 0.0584, 0.0584, 0.3263]], "relaxed_in": "r²SCAN", "starting_structure": "a measured one from the Crystallography Open Database", "slab": {"atoms": 92, "thickness_A": 14.4, "surface_cell": {"a": 10.16, "b": 10.16, "gamma": 90.0}}}, "ground_state": {"method": "r²SCAN", "program": "dft", "energy_above_hull_meV_per_atom": 0, "magnetic_order": "ferromagnetic"}, "notes_on_the_results": {"notes": ["Those differ slightly, which adds to the error of any difference between the runs, and can by itself fail a check.", "The slab, or the cell that it's set against, may not have kept the crystal's state of spins and orbitals. So its figures are unreliable, and none is given as a value.", "The cut breaks 36.8 Al–Al (2.71 to 3.08 Å), 9.7 Ce–Al (3.11 to 3.19 Å) and 5.8 Cr–Al (2.55 to 2.76 Å) bonds per nm², for the two new faces together."], "on_the_method": {"known_error": "None applies, since it gives no value."}}, "run_times": {"this_property": ["The learned potential PET-OMat, first guess at the structure, which DFT may not use (46 atoms): 9 s on 4 vCPUs (Intel Xeon).", "The learned potential PET-OMat, screening and relaxations of candidate slabs, 4 runs: from 56 s (at most 96 atoms, 1 face) to 4.2 min (at most 200 atoms, 4 faces) on 16 vCPUs, summing to 7.9 min.", "r²SCAN relaxation in a fixed cell, 4 runs (92 atoms, spin-polarised, cell with vacuum): from 3.0 min (16 k-points, 5 steps) to 6.8 min (12 k-points, 6 steps) on 16 vCPUs, summing to 17 min.", "r²SCAN single point, 7 runs (spin-polarised): from 1.9 min (46 atoms, 288 k-points) to 9.6 min (46 atoms, 312 k-points) on 16 vCPUs, summing to 38 min.", "r²SCAN relaxation in a fixed cell, 2 runs (92 atoms, 16 k-points, spin-polarised, cell with vacuum, 5 steps): 22 to 82 min each on 16 vCPUs (Intel Xeon).", "r²SCAN single point, with its SCF unconverged (92 atoms, 36 k-points, spin-polarised, cell with vacuum): 64 min on 16 vCPUs (Intel Xeon).", "r²SCAN single point (92 atoms, 36 k-points, spin-polarised, cell with vacuum): 55 min on 32 vCPUs (Intel Xeon).", "r²SCAN single point (92 atoms, 36 k-points, spin-polarised, cell with vacuum): 83 min on 16 vCPUs (AMD EPYC).", "Together these used 113 vCPU-hours.", "These runs were for 6 cuts of its faces together."]}}